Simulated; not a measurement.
{"formula": "Sr2CoTiO6", "space_group": "P4/mmm", "property": "electric field gradients and quadrupole couplings", "method": {"name": "r²SCAN+U (U = 2.3 eV on Co and 1.4 eV on Ti)", "program": "dft", "known_error": "In our tests on 74 crystals, none a known magnet or with a U, 83 quadrupole couplings lay typically 10% from the measured ones, but small ones can be far off, and in four salts with nearly degenerate d orbitals Fe's Mössbauer splittings were mostly 1.6 to 3 times too large."}, "notes": ["The gradients are for atoms at rest. Vzz is the tensor's principal value of largest size. A coupling is the size of eQVzz/h, for the isotope's tabulated quadrupole moment Q (Stone, IAEA, INDC(NDS)-0833, 2021). A site's number counts its element's sites in the structure's order.", "The gradients are those of the magnetic state, whose order, uneven filling of the orbitals or slight distortion can give a site a gradient or an asymmetry that the structure's symmetry forbids. Where it makes a site's atoms differ, the largest is given. An NQR line leaves out the hyperfine field of that order, which would split it.", "The remaining notes are on the crystal's structure and ground state.", "r²SCAN+U can choose the wrong magnetic order, or give one to a crystal that really has none."], "caution": "Some of these results are doubtful; see the notes after them.", "structure": {"cell": {"a": 3.906, "c": 7.613}, "sites": [["Sr", "2g", 0, 0, 0.2383], ["Co", "1c", 0.5, 0.5, 0], ["Ti", "1d", 0.5, 0.5, 0.5], ["O", "2e", 0, 0.5, 0.5], ["O", "2f", 0, 0.5, 0], ["O", "2h", 0.5, 0.5, 0.2437]], "relaxed_in": "r²SCAN+U (U = 2.3 eV on Co and 1.4 eV on Ti)", "starting_structure": "a guess, made by putting other elements into a known structure and scaling its cell"}, "values": {"sites": {"Sr": {"Vzz_1e21_V_per_m2": -1.03, "asymmetry": 0.0, "isotope": "87Sr", "quadrupole_coupling_size_MHz": 7.62, "highest_NQR_line_MHz": 1.27}, "Co": {"Vzz_1e21_V_per_m2": 14.0, "asymmetry": 0.0, "Vzz_axis": "along c (towards a neighbouring O)", "isotope": "59Co", "quadrupole_coupling_size_MHz": 142, "highest_NQR_line_MHz": 30.5}, "Ti": {"Vzz_1e21_V_per_m2": 2.38, "asymmetry": 0.0, "isotope": "49Ti", "quadrupole_coupling_size_MHz": 14.2, "highest_NQR_line_MHz": 3.05}, "O1": {"Vzz_1e21_V_per_m2": 2.0, "asymmetry": 0.68, "isotope": "17O", "quadrupole_coupling_size_MHz": 1.24, "highest_NQR_line_MHz": 0.345}, "O2": {"Vzz_1e21_V_per_m2": 15.3, "asymmetry": 0.22, "isotope": "17O", "quadrupole_coupling_size_MHz": 9.47, "highest_NQR_line_MHz": 2.81}, "O3": {"Vzz_1e21_V_per_m2": 7.68, "asymmetry": 0.0, "isotope": "17O", "quadrupole_coupling_size_MHz": 4.75, "highest_NQR_line_MHz": 1.43}}}, "ground_state": {"method": "r²SCAN+U", "program": "dft", "energy_above_hull_meV_per_atom": 48, "magnetic_order": "ferromagnetic"}, "notes_on_the_results": {"notes": ["By Löwdin's projections, Co's d orbitals hold 6.89 electrons, and dxy + dx²−y² − (dxz + dyz)/2 − dz² is +0.61, with z along the axis of Vzz. These counts move charge from anions to cations, so they compare only between sites with like neighbours, and to about 0.03 electron. A positive imbalance makes Vzz more positive, but uneven p orbitals, which aren't counted, often outweigh it.", "At Sr, Ti, O1, O2 and O3, a coarser mesh of k-points may change the gradient by up to a quarter, or by 0.04 × 10²¹ V/m² where it is small.", "The remaining notes are on the crystal's structure and ground state.", "The Co ions lie on a symmetry axis and, by a rough count from the net moment, may have their d level partly filled, and no run started from a Jahn–Teller distortion that alternates from ion to ion. So r²SCAN+U could have missed a gap that needs such a distortion, or an order of the orbitals or charges.", "The electrons with a U may settle in several states, and this is the lowest that a search found in this cell.", "The crystal comes out as a metal with its U, which suits insulators: a U favours moments, and an order of charges or orbitals that would open a gap can be missed."]}, "run_times": {"this_property": ["r²SCAN+U single point with electric field gradients, 2 runs (10 atoms, spin-polarised): 36 s (1,536 k-points) and 59 s (3,388 k-points) on 16 vCPUs (Intel Xeon).", "r²SCAN+U single point (10 atoms, 784 k-points, spin-polarised): 2.2 min on 4 vCPUs (Intel Xeon).", "Together these used 34 vCPU-minutes."]}}